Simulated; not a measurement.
{"film": "amorphous In–Al oxide (In:Al = 2:1)", "defect": "one H in an oxygen vacancy", "series": "Single H atoms in oxygen vacancies in amorphous In–Al oxide (In:Al = 2:1), from site to site", "method": "Plane-wave PAW DFT in our DFT code, at the one k-point (¼, ¼, ¼) and at the film's own fixed lattice. r²SCAN found the structures, with the middle of a smooth cutoff at 330 eV in the searches and then at 540 eV. HSE06, DD-PBE0 and HISS are single points at those structures, at 510 eV. DD-PBE0 has 1/ε∞ = 0.284 of exact exchange, by the film's calculated ε∞, and HISS is a double range-separated hybrid. An even number of electrons was relaxed without spin, and then tested for a lower magnetic state in r²SCAN, but in the hybrids only at saddles with a narrow gap. \"HSE06, relaxed\" is no single point, but has each structure converged again in HSE06. At each charge DFT relaxed starting structures about the site, and for a full shell that stayed there a learned potential proposed more. The lowest form at the site was taken, which needn't be the lowest in the cell. Where hops were searched, it then settled, step by step, into any lower minimum that it reaches with its electrons kept, either over less than 0.2 eV or, if that minimum is no hop away, by a way no higher than its lowest hop. Values are for the settled form unless they say otherwise. Only forms with the H on metal were searched, and a hydroxyl beside trapped electrons may lie lower, as one did by 1.1 eV in r²SCAN in a cell of amorphous SnO₂. Further electrons count as the defect's if a metal within 4.2 Å of the H has a good share of them, so their trap may be a new bond beside it. Some starts at −1 moved metals, an O or the H by 1 to 3 Å to make room for one, and how fast such a form arises is unknown. The learned potential followed up only the first round of those starts, and only where that gave a new or lower form. A formation energy has the Fermi level at the conduction edge, counts O from ½O₂ and H from ½H₂ at rest, and has Kumagai and Oba's correction for a charge's images. A level (q/q′) is the Fermi level at which those charges tie. Levels are counted from the same method's conduction edge in the perfect cell, with its atoms at rest, so a negative one is in the gap and a positive one in the band. That edge is at Γ, from a 2×2×2 mesh. Electrons that spread over more than a quarter of the atoms are the band's, and give no value. Atoms' shares and charges, lengths and harmonic wavenumbers are r²SCAN's. A free energy adds the ideal gas and three modes for each atom that comes or goes, and no other change in the film's vibrations or edges. To see whether the glass itself had relaxed, each full shell's form was undone, with any missing O put back in the best of up to 25 holes. A form one hop away wasn't, and may include such a gain. It's the end of one of the lowest few hops, and others may end lower. A metal counts as bonded to O and to H within 2.65 and 2.45 Å for In and 2.35 and 2.2 Å for Al. A bond to O is broken or made if it passes that by 0.15 Å on both sides. Coordinates are in Å from the O, the vacant site, the H or the middle of two H.", "film's_making": "The film is modelled by 6 cubic and periodic cells of 150 atoms, with no surface and no hydrogen of their own. They're fully oxidised (In at +3, Al at +3), so no cation dopes them, and they have no carriers. A learned potential cooled each from a melt, at 30 K/ps from 1,900 to 700 K, at no pressure. Its cations began mixed at random, and cells so small can't show whether they would separate. r²SCAN relaxed the cells to zero pressure, though a cube keeps a shear stress, mostly of 1 to 2 GPa, and aged them: it put a vacancy (neutral, and +2) or a proton at each O, or a hydride beside each metal atom, relaxed, undid that and relaxed again, and kept forms that were over 0.04 eV lower with no O–O or metal–metal bond. A wider search can still find lower ones. A sputtered or ALD film isn't made so, and its structure may differ.", "known_errors": "A random sample of defects was repeated, across some tens of amorphous oxides of In or Sn with various other cations. At the same structures, 34 r²SCAN levels differed in VASP by 0.03 eV, and 70 formation energies by 0.05 (root mean squares; 2 and 4% of the gap). From each method's conduction edge, 136 levels lay on average 0.53 eV higher in r²SCAN than in the RPA with G₀W₀'s edge, and 0.38 higher in HSE06 (20 and 14% of G₀W₀'s gap). DD-PBE0's and HISS's differed from the RPA's by 2 and 4% of it (root mean squares), though their gaps are 19 and 23% wider. None of those was a one-electron level, or that of a hydroxyl's own search. The following tests are of the same methods in amorphous In–Ga–Zn oxides, and not in this film. At 34 sites r²SCAN's search was repeated with twice the effort and another seed. Of their 60 forms, 49 kept their energy within 0.05 eV. Seven came out lower, by up to 0.4 eV (about 30% of r²SCAN's gap), and four higher, by up to 0.75. Forms in five compositions were relaxed again in cells eight times as large, in r²SCAN at the lower cutoff and with no new search. Some bare vacancies then gave their electrons to the band, and fell by 0.4 to 1.5 eV (30% of r²SCAN's gap or more), so the small cell can hold forms that a film wouldn't. They were all three neutral ones whose filled level lay within 0.3 eV of the conduction edge, three of 13 from there to 0.7, and seven of nine at +1 within 0.6, but none of 13 deeper forms. With electrons kept at the defect, 39 levels moved by 0.05 eV (root mean square; 4% of that gap), and 81 formation energies by 0.06, but 20 others, in which more than five atoms move over 0.5 Å, by 0.18 (15%). Those tests were made before starts that rearrange the film were added at −1. With about twice the starts, that form's energy then stayed within 0.05 eV at 11 of 16 sites, fell at two, by up to 0.7 eV (about half of r²SCAN's gap), and rose at three, by up to 0.5. In cells eight times as large, 20 forms with two electrons trapped beside one H were relaxed again too. Five of the nine whose filled level lay over r²SCAN's conduction edge or within 0.3 eV of it gave them to the band, but none of 11 deeper ones. With their electrons kept, their levels moved by 0.05 eV (root mean square; 3% of r²SCAN's gap).", "lab_check": "Nothing that this method gives for defects in this film has been checked against measurements. Against six measured amorphous oxides with Sn or Mg, HSE06's gaps were on average 31% too narrow, and HISS's and DD-PBE0's 12 and 15% off (root mean squares). What follows is of the same method in oxides of In, Ga and Zn alone. We found no measured thermodynamic level or formation energy of this defect in an amorphous film, so those and their trends with composition are unchecked. In crystalline ZnO, r²SCAN makes H on an O site a shallow donor, as is observed. Five of hydrogen's harmonic wavenumbers in crystalline ZnO and In₂O₃ were 5.3% from measured ones in r²SCAN (root mean square, with the stretches' anharmonicity taken out), which just misses our bar of 5%. This defect's two were 8% low and 5% high. HSE06's gap of amorphous InGaZnO₄ is 21% under measured ones, and DD-PBE0's and HISS's are 8 to 9% over.", "cell": {"atoms": "In40 Al20 O90", "side_Å": 12.32, "film's_density_g/cm³": 5.73}, "site": "cell 4, site 117 (In3Al), an O that was chosen at random, apart from its cell's others", "that_O_in_the_perfect_film": {"its_metals_(and_how_many_O_each_has)": "Al at 1.90 Å (5 O), In at 2.17 Å (6 O), In at 2.18 Å (6 O), In at 2.21 Å (5 O)", "Bader_charge_e": -1.4, "electron's_potential_energy_over_the_mean_at_O_eV": 0.18, "atoms_within_3.5_Å_xyz": "O 0.00 0.00 0.00; Al 0.32 -1.81 -0.48; In 0.45 1.90 -0.96; In 0.17 -0.44 2.13; In -2.07 -0.12 -0.75; O -0.77 -2.11 1.06; O -0.96 -1.59 -1.81; O -1.67 2.00 -0.63; O 2.17 -0.33 1.69; O 1.91 -1.81 -1.18; O 0.94 0.84 -2.74; O -1.19 1.72 2.41; O 2.45 2.10 -0.29; O -3.25 -0.15 0.97"}, "cell's_gap_eV": {"r²SCAN": 1.62, "HSE06": 2.64, "DD-PBE0": 3.66, "HISS": 3.57, "HSE06, relaxed": 2.72}, "calculated_static_permittivity_in_the_correction": 13.7, "charges": [{"charge": "+1", "starting_structures": "28", "hydrogen_is": "H on metal", "hydrogen": [{"nearest_O_Å": 2.535, "its_metals": "Al at 1.88 Å (4 O), In at 1.91 Å (5 O)", "Bader_charge_e": -0.59}], "from_the_chosen_site_Å": 0.31, "film's_change": {"furthest_move": "In by 1.04 Å", "move_over_0.5_Å": "2 In", "bonds_broken": "1 In–O", "bonds_made": "3 In–O"}, "atoms_within_3.5_Å_xyz": "H 0.00 0.00 0.00; Al 0.12 -1.84 -0.32; In 0.11 1.71 -0.84; O -1.18 -1.57 -1.60; O -0.89 -2.13 1.19; O 1.80 -0.54 1.81; O -2.01 1.66 -0.56; O 1.65 -1.81 -1.12; O 0.67 0.78 -2.66; In -2.74 -0.39 -0.92; O 2.12 2.01 -0.20; In 0.13 -1.31 2.86; O -1.51 1.69 2.49", "H's_wavenumbers_cm⁻¹": [1393, 858, 784], "formation_energy_eV": {"r²SCAN": 2.96, "HSE06": 2.92, "DD-PBE0": 3.36, "HISS": 3.48, "HSE06, relaxed": 2.98}, "of_which_the_images'_correction_in_r²SCAN_eV": 0.06, "to_add_for_a_free_energy_eV": {"for its O, against 0.2 bar of O₂": {"100 °C": -0.4}, "for its H, against 0.05 bar of H₂": {"100 °C": 0.3}, "note": "Those two gases can't be in equilibrium together. In H₂, water sets a far lower potential for O, which wasn't calculated."}}, {"charge": "0", "starting_structures": "7, of which 7 gave electrons to the conduction band", "no_form": "r²SCAN found none here, and the hybrids weren't tried."}, {"charge": "−1", "starting_structures": "85, of which 60 gave electrons to the conduction band, 1 trapped their charge elsewhere in the film and 5 went to another place or bonding", "hydrogen_is": "H on metal", "hydrogen": [{"nearest_O_Å": 2.565, "its_metals": "Al at 1.89 Å (4 O), In at 1.91 Å (5 O)", "Bader_charge_e": -0.6}], "trapped_electrons": {"of_the_highest_filled_level": "In with 3 O has 30% (and gains 0.84 e), In with 5 O has 11% (and gains 0.24 e)", "closest_of_those_metals": "In–In at 2.90 Å, against 3.56 in the perfect film"}, "from_the_chosen_site_Å": 0.37, "film's_change": {"furthest_move": "O by 1.61 Å", "move_over_0.5_Å": "2 O and 2 In", "bonds_broken": "4 In–O", "bonds_made": "3 In–O"}, "atoms_within_3.5_Å_xyz": "H 0.00 0.00 0.00; Al 0.04 -1.84 -0.43; In 0.06 1.73 -0.81; O -1.31 -1.50 -1.62; O -0.79 -2.18 1.16; O 1.81 -0.46 1.84; O 1.60 -1.80 -1.16; O -2.03 1.71 -0.49; O 0.60 0.82 -2.64; In -2.80 -0.38 -0.33; O 2.09 2.05 -0.20; In 0.14 -1.25 2.81; O -1.54 1.82 2.52", "H's_wavenumbers_cm⁻¹": [1370, 855, 782], "trapped_electrons'_Kohn–Sham_level_eV": {"r²SCAN": -0.25, "HSE06": -0.77, "DD-PBE0": -1.66, "HISS": -1.26, "HSE06, relaxed": -0.93}, "formation_energy_eV": {"r²SCAN": 4.97, "HSE06": 4.55, "DD-PBE0": 4.16, "HISS": 4.51, "HSE06, relaxed": 4.47}, "of_which_the_images'_correction_in_r²SCAN_eV": 0.09, "to_add_for_a_free_energy_eV": {"for its O, against 0.2 bar of O₂": {"100 °C": -0.4}, "for its H, against 0.05 bar of H₂": {"100 °C": 0.3}, "note": "Those two gases can't be in equilibrium together. In H₂, water sets a far lower potential for O, which wasn't calculated."}}], "level_(+1/−1)_from_the_conduction_edge_eV": {"r²SCAN": 1.0, "HSE06": 0.82, "DD-PBE0": 0.4, "HISS": 0.51, "HSE06, relaxed": 0.74}, "stable_charge_at_the_conduction_edge,_before_any_hop": {"r²SCAN": "+1", "HSE06": "+1", "DD-PBE0": "+1", "HISS": "+1", "HSE06, relaxed": "+1"}, "those_methods_agree_on_it": true, "formation_energy_of_this_site's_vacancy_with_no_H,_before_any_settling_elsewhere,_by_charge_eV": {"+2": {"r²SCAN": 2.47, "HSE06": 2.58, "DD-PBE0": 3.47, "HISS": 3.55, "HSE06, relaxed": 2.69}}, "energy_of_filling_it_from_H₂,_for_each_H,_with_electrons_at_the_conduction_edge_eV": {"from charge +2 to +1": {"r²SCAN": 0.5, "HSE06": 0.34, "DD-PBE0": -0.11, "HISS": -0.06, "HSE06, relaxed": 0.3}}, "notes": ["At charge −1, in r²SCAN, the highest filled level lies over the conduction edge or within 0.3 eV of it, so in a larger cell the band may take its electrons.", "At charge −1, a start in which the vacancy or its H went to another place or bonding lay 0.1 eV lower in the search."], "note_on_the_runs": "A run of rough relaxations has up to four, with the time of all and the steps of the longest.", "run_times": ["rough r²SCAN relaxations of a search, in our DFT code, 62 runs (150 atoms): 98 to 1,677 s each on 4 vCPUs (AMD EPYC, AMD EPYC 9755, Intel Xeon).", "relaxations with a learned potential, and not DFT, 2 runs (150 atoms): 7 to 8 s each on one shared H100.", "r²SCAN relaxation and single point, in our DFT code, 4 runs (150 atoms): 139 to 189 s each on 8 vCPUs (AMD EPYC, AMD EPYC 9755).", "single points in HSE06, DD-PBE0, HISS, with the search for lower states, in our DFT code, 4 runs (150 atoms): 36 to 64 s each on one H100.", "HSE06 relaxation and single point, in our DFT code, 4 runs (150 atoms): 21 to 29 s each on one H100.", "r²SCAN force constants by finite differences, in our DFT code, 3 runs (150 atoms): 149 to 199 s each on 8 vCPUs (AMD EPYC, AMD EPYC 9755).", "the molecule O₂ in each method, in our DFT code (2 atoms): 44 s on one H200.", "the molecule H₂ in each method, in our DFT code (2 atoms): 43 s on one H200.", "single points in r²SCAN, HSE06, DD-PBE0, HISS, with the search for lower states, in our DFT code (150 atoms): 88 s on one H100.", "single points in HSE06, with the search for lower states, in our DFT code (150 atoms): 31 s on one H100."]}